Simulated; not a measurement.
{"formula": "TlPdI2Br6", "space_group": "P1", "property": "refractive index and optical absorption", "method": {"name": "r²SCAN+rVV10 by independent particles, moved to HSE06's gap, without excitons, local fields, phonons or spin–orbit coupling", "program": "dft", "known_error": "We have no test on magnets, and in our tests on 54 other crystals with direct gaps over 1.2 eV, it missed the refractive index measured below the gap by 3% on average."}, "notes": ["Spin–orbit coupling, which is left out, may change the gap and this spectrum.", "The onsets share the error of HSE06's gap. In our one test on a magnet of a 4d or 5d metal HSE06's gap was about 2 eV wider than the measured one, and in 44 magnetic insulators of 3d metals it missed by 0.7 eV on average.", "The remaining notes are on the crystal's structure and ground state.", "Without a U, the gap in r²SCAN+rVV10 of a compound with moments on an open d shell can be several times too narrow.", "r²SCAN+rVV10 can choose the wrong magnetic order, or give one to a crystal that really has none."], "caution": "Some of these results are doubtful; see the notes after them.", "structure": {"cell": {"a": 7.328, "b": 7.034, "c": 8.597, "alpha": 67.17, "beta": 63.16, "gamma": 71.27}, "sites": [["Tl", "1a", 0, 0, 0], ["Pd", "1a", 0.4794, 0.6222, 0.338], ["I", "1a", 0.2915, 0.4897, 0.9843], ["I", "1a", 0.6987, 0.0183, 0.714], ["Br", "1a", 0.2191, 0.9317, 0.2641], ["Br", "1a", 0.2215, 0.5462, 0.6869], ["Br", "1a", 0.2979, 0.3874, 0.3255], ["Br", "1a", 0.6536, 0.8403, 0.3731], ["Br", "1a", 0.7263, 0.6734, 0.9914], ["Br", "1a", 0.7659, 0.3192, 0.3864]], "relaxed_in": "r²SCAN+rVV10", "starting_structure": "a calculated one from the Alexandria database"}, "values": {"refractive_index_at_long_wavelengths": 2.9, "electronic_permittivity": 8.4, "refractive_index_at_589_nm": 2.76, "refractive_index_at_589_nm_by_polarisation": {"at 48° from a": 2.12, "at 10° from b": 2.72, "at 25° from c": 3.37}, "birefringence_at_long_wavelengths": 1.181, "birefringence_at_589_nm": 1.247, "abbe_number": null, "onset_of_direct_absorption_at_1_per_μm_eV": 1.17, "onset_above_band_gap_eV": 0.24, "onset_of_direct_absorption_at_10_per_μm_eV": 1.18, "direct_absorption_at_589_nm_per_μm": 17, "efficiency_of_an_ideal_solar_cell_0.5_μm_thick_by_direct_absorption_percent": 24.4}, "ground_state": {"method": "r²SCAN+rVV10", "program": "dft", "energy_above_hull_meV_per_atom": 97, "magnetic_order": "antiferromagnetic"}, "notes_on_the_results": {"notes": ["Every transition is moved up by 0.70 eV, which makes the least direct gap 1.17 eV, as in HSE06. The band gap in HSE06 is 0.93 eV, and without phonons nothing is absorbed between the two.", "The transition across r²SCAN+rVV10's least direct gap is weak: its Kane energy 2|p|²/m is 0.64 eV, as a mean over polarisations. The first transition at that point whose mean Kane energy is 1 eV or more lies 2.87 eV higher. But absorption is strong just above that gap, so the transition across the least direct gap doesn't describe the edge.", "The polarisations' onsets lie close together: their spread, from where one reaches 1 per μm to where all do, is 0.02 eV.", "Up to 8 eV, the mean ε₂, smoothed by 0.1 eV, has peaks of 11 at 1.2 eV, 5.4 at 2.3 eV, 8.7 at 4.0 eV and 3.1 at 6.1 eV.", "Light of 589 nm lies above the direct gap, so the index there is the real part of a complex one, which we haven't tested and which can change fast with the wavelength. The mean index doesn't rise from 656 nm to 486, where it is 2.87 and 2.59, so it has no Abbe number.", "Sunlight (AM1.5G) offers 51.6 mA/cm² above the band gap of 0.93 eV, of which a film 500 nm thick on a mirror, with no reflection at its front, absorbs 41.4 by direct transitions. With only the radiative loss of a perfect absorber with that gap, a film's efficiency would be 24.4%. That is as uncertain as the absorption near the edge.", "The shift exceeds the gap that it corrects, so the strength of the absorption near the edge is uncertain. Where that absorption is strong, the index is uncertain too, even at long wavelengths. In a magnet one shift for all transitions is crude, and those within an ion's own shell, which colour many such crystals, are missing. With Tl, spin–orbit coupling could lower the edge by anything from almost nothing to about 1.2 eV, and no value from this spectrum is corrected for that. If p, d or f levels of Tl and I form a band edge, spin–orbit coupling mixes them, which can brighten a weak or forbidden transition, though not one that parity forbids.", "The remaining notes are on the crystal's structure and ground state.", "The crystal's relaxation moved far from the starting structure."]}, "run_times": {"this_property": ["HSE06 single point with band energies (20 atoms, 12 k-points, bands at 9 k-points, spin-polarised): 2.2 min on 32 vCPUs (Intel Xeon).", "PBEsol+U single point (20 atoms, 4 k-points, spin-polarised): 14 s on 4 vCPUs (Intel Xeon).", "HSE06 single point (20 atoms, 12 k-points, spin-polarised): 45 s on 32 vCPUs (Intel Xeon).", "r²SCAN+rVV10 single point with independent-particle optics (20 atoms, 72 k-points, 36-point k-mesh for the optics, 239 bands, k·p interpolation between the k-points, spin-polarised): 3.8 min on 16 vCPUs (Intel Xeon).", "r²SCAN+rVV10 single point with independent-particle optics (20 atoms, 72 k-points, 1 k-point for the optics, 37 empty bands, spin-polarised): 2.0 min on 16 vCPUs (Intel Xeon).", "Together these used 3.1 vCPU-hours."]}}